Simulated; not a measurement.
{"material": "amorphous Ge₁₅Sb₁₂Se₄₇Te₂₆", "nominal_atomic_percent": {"Ge": 15.0, "Sb": 12.0, "Se": 47.0, "Te": 26.0}, "how_its_cells_were_made": "A learned potential (a NEP) cooled 6 melts of about 100 atoms (starting temperature 1200 K) at 0.7 K/ps, under 0.3 GPa, and another, PET-MAD, annealed them. VASP, in r²SCAN+rVV10 without spin, then relaxed each glass's atoms and volume at 0 K. The melts were cooled under a load, which was chosen to bring six trial glasses near their measured densities. So fast a quench leaves more disorder than a real glass has, and the composition may really crystallise or unmix.", "cell": "Number 1 of 6. One cell's values scatter about the glass's.", "atoms_in_the_cell": {"Ge": 15, "Sb": 12, "Se": 47, "Te": 26}, "structure": {"method": "A learned potential's quench, last relaxed in r²SCAN+rVV10 by our DFT code.", "cubic_cell_side_angstrom": 14.878, "positions_angstrom": {"Ge": [[0.65, 5.73, 7.3], [9.84, 2.27, 9.56], [6.64, 10.9, 2.27], [6.02, 9.49, 14.42], [3.95, 2.95, 3.27], [5.27, 9.98, 5.42], [11.92, 0.06, 9.93], [14.03, 13.07, 11.29], [1.02, 9.87, 0.37], [12.2, 12.23, 5.18], [11.11, 0.71, 4.46], [14.49, 9.38, 12.0], [6.58, 3.21, 4.7], [8.53, 6.92, 14.7], [6.06, 12.4, 12.21]], "Sb": [[11.58, 5.04, 0.35], [8.67, 12.94, 4.61], [0.08, 13.34, 5.8], [13.15, 7.89, 8.7], [8.3, 10.06, 10.27], [6.4, 0.38, 9.76], [0.24, 1.95, 6.47], [10.93, 9.41, 12.96], [14.41, 7.56, 2.5], [13.85, 2.7, 2.51], [5.25, 6.84, 3.13], [1.6, 10.25, 4.73]], "Se": [[2.04, 8.41, 1.94], [12.77, 0.01, 12.15], [4.59, 10.22, 1.29], [8.37, 12.21, 11.85], [11.65, 2.61, 1.2], [10.55, 11.56, 3.47], [7.26, 9.51, 4.13], [1.04, 4.27, 5.42], [8.16, 3.34, 8.2], [14.05, 5.27, 9.05], [9.16, 0.21, 3.23], [1.48, 13.4, 11.28], [2.79, 5.46, 8.25], [4.84, 2.46, 9.86], [9.54, 14.81, 9.87], [12.14, 2.23, 8.92], [0.09, 9.59, 9.73], [6.57, 13.1, 2.93], [10.99, 14.14, 6.36], [6.1, 2.06, 2.69], [13.62, 9.57, 1.01], [8.97, 7.73, 12.49], [14.62, 5.35, 1.08], [14.61, 7.77, 6.5], [4.84, 13.28, 10.35], [10.88, 10.16, 10.47], [0.18, 13.95, 14.86], [3.83, 11.5, 4.31], [8.92, 4.65, 0.12], [6.11, 0.08, 7.08], [5.11, 10.2, 12.35], [9.56, 3.37, 11.65], [6.15, 7.12, 14.67], [3.51, 5.06, 2.25], [1.6, 8.85, 13.15], [13.18, 0.27, 3.4], [0.48, 12.24, 3.48], [4.4, 3.38, 5.6], [13.06, 13.04, 9.08], [7.99, 10.63, 0.28], [8.9, 6.84, 8.86], [5.72, 11.11, 7.48], [10.52, 3.0, 4.76], [1.15, 11.39, 7.08], [10.58, 8.62, 5.61], [13.54, 11.38, 12.92], [12.89, 7.69, 12.54]], "Te": [[4.71, 6.24, 11.27], [2.04, 6.17, 10.6], [0.55, 5.11, 13.32], [4.05, 7.62, 5.67], [10.61, 6.5, 7.0], [3.51, 2.0, 11.98], [0.79, 2.1, 9.25], [11.3, 6.4, 2.85], [1.83, 14.38, 8.92], [2.16, 1.05, 2.83], [11.61, 10.38, 7.2], [7.58, 5.52, 4.13], [5.35, 8.23, 9.45], [8.33, 11.15, 7.65], [11.3, 5.2, 11.46], [9.81, 8.39, 1.57], [6.64, 6.93, 7.39], [2.18, 12.26, 0.25], [12.86, 4.02, 4.97], [1.31, 1.32, 14.83], [2.48, 0.27, 5.79], [8.06, 1.55, 6.36], [13.47, 3.55, 12.39], [5.3, 2.94, 13.81], [5.59, 13.76, 14.36], [7.18, 0.95, 13.5]]}}, "density": {"method": "The volume that VASP's r²SCAN+rVV10 gave after the learned potential's quench.", "known_error": "It was about 4% under the measured density in 32 chalcogenide glasses and films.", "g_per_cm3": 4.83}, "thermal_conductivity": {"method": "Calculated by the harmonic theory of Allen and Feldman, in r²SCAN+rVV10 without spin, by our plane-wave PAW DFT code. That relaxed the cell's atoms again at its volume, to 0.003 eV/Å, and found its force constants by perturbation theory, at 300 eV and Γ. They were interpolated to 4×4×4 wavevectors, with the long-ranged forces of the Born charges. A mode's diffusivity sums its couplings to the others by the heat flux, and we gave that sum's delta function a Gaussian's standard deviation of 0.32 meV, which is four spacings of the lower half of the modes. The modes have Bose–Einstein statistics, and the structure is frozen at every temperature. Anharmonicity, the long free paths of sound waves, any electrons' heat and a film's interfaces are left out.", "known_error": "It usually reads low, and it failed its check on changes. For about 35 chalcogenide glasses and films at room temperature, it gave a median of about 0.75 of the measured value, and 0.6 to 1.15 for eight in ten. Most bulk selenides read about 0.7, as did Ge₂Sb₂Te₅, the best-measured film, while one laboratory's films and two Te-rich glasses mostly read high. It followed the changes among bulk Ge–Ga–Se glasses, but among like tellurides it did worse than assuming none. Other temperatures are unchecked, and many such glasses soften or crystallise below 600 K.", "at_300_k_w_per_m_k": 0.128, "along_x_y_and_z_at_300_k_w_per_m_k": [0.13, 0.131, 0.122], "by_temperature_w_per_m_k": {"100 K": 0.118, "150 K": 0.124, "200 K": 0.126, "250 K": 0.127, "300 K": 0.128, "400 K": 0.128, "500 K": 0.128, "600 K": 0.129}}, "dielectric_response": {"method": "Perturbation theory in r²SCAN+rVV10 by our DFT code, on one shifted k-point, with the ions' part from the harmonic modes at Γ. One soft mode can dominate that part in a cell.", "known_error": "These weren't checked against measurements, and defect levels in a quenched cell's gap can inflate them. In 99 chalcogenide cells the electronic constant was a median 6% above that of a method in VASP, and the static one 9%. In this cell, the program warned that the k-points may be too few for this response.", "electronic_dielectric_constant": 9.72, "static_dielectric_constant": 17.2, "mean_born_charges_e": {"Ge": 2.43, "Sb": 2.92, "Se": -1.55, "Te": 0.05}}, "run_times": ["r²SCAN+rVV10 relaxation, perturbation theory with a field and Allen–Feldman sums in our DFT code (100 atoms): 2,365 s on 16 vCPUs (AMD EPYC)."]}